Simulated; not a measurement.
{"formula": "BaAu12", "space_group": "I4/mmm", "property": "relaxed structure and formation energy", "method": {"name": "r²SCAN", "program": "dft", "known_error": "On alloys and other crystals with few anions or none in our tests, it missed measured formation enthalpies by 0.05 eV per atom and volumes by 1.5% on average. Its competing phases and elements may have used any of our builds. Put on one zero, their energies agreed within 0.13 meV per atom in nine of ten, but about one magnetic run in fifty ended in another state."}, "notes": ["A learned potential took the relaxation's first steps, and DFT finished it. No distortion of lower symmetry was looked for, except any that an order of spins or orbitals brings, so the crystal may be unstable against one.", "The values with spin–orbit coupling rest on a further run, with no atom moved. All the others leave it out.", "The hull is built from a list of measured and predicted phases of these elements, in the same method. Most of those were relaxed by a learned potential and then loosely by DFT, which in a few left the potential's cell as it was.", "In our tests the cohesive energies of 22 transition metals missed by 0.4 eV per atom on average, and a compound carries its elements' errors in proportion.", "The states at the Fermi level are averaged over about 0.1 eV.", "A label such as Au1 counts that element's sites, in the structure's order.", "The formation energy is relative to bcc Ba and fcc Au.", "Our list of phases has no other structure of this formula, so none was compared."], "structure": {"cell": {"a": 9.492, "c": 5.7}, "sites": [["Ba", "2a", 0, 0, 0], ["Au", "8f", 0.25, 0.25, 0.25], ["Au", "8i", 0.3516, 0, 0], ["Au", "8j", 0.2784, 0.5, 0]], "relaxed_in": "r²SCAN", "before_relaxation": {"source": "a calculated one from the Alexandria database", "space_group": "I4/mmm", "cell": {"a": 9.611, "c": 5.749}, "sites": [["Ba", "2a", 0, 0, 0], ["Au", "8f", 0.25, 0.25, 0.25], ["Au", "8i", 0.352, 0, 0], ["Au", "8j", 0.2779, 0.5, 0]]}}, "values": {"formation_energy_eV_per_atom": -0.216, "energy_above_hull_meV_per_atom": 15, "cohesive_energy_eV_per_atom": 3.53, "band_gap_eV": 0.0, "states_at_fermi_level_per_eV_per_atom": 0.22, "unenhanced_sommerfeld_coefficient_mJ_per_K2_per_mol_of_atoms": 0.51, "density_g_per_cm3": 16.17, "volume_Å3_per_atom": 19.75, "magnetic_order": "none", "formation_energy_with_spin_orbit_eV_per_atom": -0.212, "band_gap_with_spin_orbit_eV": 0.0, "states_at_fermi_level_with_spin_orbit_per_eV_per_atom": 0.24, "dimensions_of_bonding": 3, "is_polar": false, "nearest_neighbours_Å": {"Au–Au": 2.78, "Ba–Au": 3.34}, "neighbours": {"Ba": "20 Au (4 at 3.34, 8 at 3.54 and 8 at 3.65 Å)", "Au1": "10 Au (4 at 2.78, 2 at 2.85 and 4 at 2.93 Å) and 2 Ba at 3.65 Å [icosahedron]", "Au2": "13 Au at 2.82 to 3.48 Å and 1 Ba at 3.34 Å", "Au3": "10 Au at 2.78 to 3.11 Å and 2 Ba at 3.54 Å [distorted icosahedron]"}, "lowest_mixture_of_other_formulas": [{"formula": "BaAu13", "space_group": "Fm-3c", "share_of_atoms": 0.838, "formation_energy_eV_per_atom": -0.215, "structure_is_by_analogy": true}, {"formula": "Ba2Au17", "space_group": "R-3m", "share_of_atoms": 0.162, "formation_energy_eV_per_atom": -0.313, "structure_is_from": "Alexandria"}], "energy_above_that_mixture_meV_per_atom": 15}, "notes_on_the_results": {"notes": ["The relaxed crystal is itself among the listed phases, one from Alexandria.", "No lower state came from starting with parallel spins."]}, "run_times": {"relaxation_and_ground_state": ["The learned potential PET-MAD, first guess at the structure, which DFT may not use (13 atoms): 13 s on 4 vCPUs (Intel Xeon).", "r²SCAN single point, 5 runs (13 atoms): from 8 s (160 k-points, light settings) to 35 s (160 k-points, spin-polarised, light settings) on 4 vCPUs, summing to 85 s.", "r²SCAN relaxation (13 atoms, 160 k-points, 6 steps): 11 s on 16 vCPUs (AMD EPYC).", "r²SCAN single point with band energies (13 atoms, 180 k-points, bands at 94 k-points): 15 s on 16 vCPUs (AMD EPYC).", "r²SCAN single point with density of states (13 atoms, 81 k-points, 648-point k-mesh for the density of states): 14 s on 16 vCPUs (AMD EPYC).", "r²SCAN+SOC single point with density of states (13 atoms, 81 k-points, 648-point k-mesh for the density of states): 34 s on 16 vCPUs (Intel Xeon).", "Together these used 26 vCPU-minutes."]}}